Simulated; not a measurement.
{"formula": "Fe4Sb12Te", "space_group": "Im-3", "property": "magnetic ground state among collinear orders", "method": {"name": "r²SCAN", "program": "dft", "known_error": "On metals of V to Ni other than oxides and halides in our tests, it told rightly whether a magnet has a net moment or is an antiferromagnet in 82 of 96, made strong magnets' net moments 14% too large on average, and gave moments to 13 of 22 that have no magnetic order. Its competing phases and elements may have used any of our builds. Put on one zero, their energies agreed within 0.13 meV per atom in nine of ten, but about one magnetic run in fifty ended in another state."}, "notes": ["The moments are spins alone, and a site's is that within a sphere whose radius is about 0.4 of its atom's shortest bond.", "The values with spin–orbit coupling rest on a further run, with no atom moved and the spins started along c. All the others leave it out.", "Plain r²SCAN's moments in the antiferromagnetic metals that we tested were about right where the measured ones are large, but 1 to 2 μB too high where those are about 2 μB or less. Plain r²SCAN also gives moments, small or large, to many metals that have no magnetic order.", "r²SCAN puts the magnetic metals Cr, Fe and Co too low in energy beside many of their compounds, so this crystal's energy above the hull may be too high."], "caution": "Some of these results are doubtful; see the notes after them.", "structure": {"cell": {"a": 9.294}, "sites": [["Fe", "8c", 0.25, 0.25, 0.25], ["Sb", "24g", 0, 0.1561, 0.3378], ["Te", "2a", 0, 0, 0]], "relaxed_in": "r²SCAN", "starting_structure": "a calculated one from the Alexandria database"}, "values": {"magnetic_order": "antiferromagnetic", "kind_of_order_is_decided_in_this_method": false, "net_moment_μB_per_formula_unit": 0.0, "site_moments_μB": {"Fe": [2.05, -2.05]}, "with_spin_orbit": {"sizes_of_spin_moments_μB": {"Fe": 2.02}}, "without_it_on_the_same_k_points": {"sizes_of_spin_moments_μB": {"Fe": 2.01}}, "list_of_orders": [{"order": "the ground state's order (spins opposed in all of the Fe–Fe pairs at 4.63 Å)", "energy_meV_per_magnetic_atom": -42}, {"order": "spins opposed in half of the Fe–Fe pairs at 4.63 Å", "energy_meV_per_magnetic_atom": -32}, {"order": "spins opposed in 2/3 of the Fe–Fe pairs at 4.63 Å", "energy_meV_per_magnetic_atom": -28}, {"order": "spins opposed in 1/3 of the Fe–Fe pairs at 4.63 Å", "energy_meV_per_magnetic_atom": -20}, {"order": "parallel spins", "energy_meV_per_magnetic_atom": 0}]}, "ground_state": {"method": "r²SCAN", "program": "dft", "energy_above_hull_meV_per_atom": 115}, "notes_on_the_results": {"notes": ["By their coarse meshes of k-points, the list's energies can be several meV off.", "The magnetic order is undecided, since the lowest states are too close to rank with confidence. One of them has a net moment of 3.4 μB per formula unit, and the values are for another. Spins are opposed in all of the Fe–Fe pairs at 4.65 Å and in none at 6.57 Å. The spins form alternating (111) layers, 2.7 Å apart.", "This is the lowest state found from ten collinear starts. The list's distances and energies, per Fe, are from rougher runs with fewer k-points, on the structure relaxed from parallel spins. With the two compared states relaxed and with the full k-points, this state lies 43 meV per Fe below parallel spins. The list leaves out the state without moments, which lies at +491."]}}